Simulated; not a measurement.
{"formula": "Cs2KNpF6", "space_group": "R-3m", "property": "effective masses", "method": {"name": "r²SCAN without spin–orbit coupling or phonons, as the bare bands' conductivity masses, averaged over each edge's carriers at 300 K", "program": "The DFT code and BoltzTraP2 26.3.1"}, "notes": ["A carrier's mass is the harmonic mean over directions.", "The distance to the next band is the least at one k-point, among the states within 0.1 eV of the edge.", "A density-of-states mass is that of one band with both spins which would hold as many carriers.", "The moments are held in their order, which a real crystal may have lost at 300 K. Another order, even of nearly the same energy, can halve or double a heavy mass.", "Values are capped at 50 mₑ. A heavier mass is only rough, and the interpolation's noise can make it far too light.", "In reality an actinide's 5f bands are much changed by spin–orbit coupling and by correlation, which are left out, so the figures for any edge that is made of them are only a rough guide.", "The remaining notes are on the crystal's structure and ground state.", "A partly filled 5f shell has several states in r²SCAN, and a calculation can end in one that is up to 0.1 eV per atom above the lowest, with another gap and another ranking of the magnetic orders. An order of the 5f electrons can distort a crystal far more here than it really does: in our tests it strained a cubic one by 3.5%.", "The ground state's moments on neptunium are the spins alone, without the orbital moments that spin–orbit coupling brings. The real moments on neptunium, and their order, may be quite different, or they may vanish.", "r²SCAN puts the filled 5f levels of neptunium too high and the empty ones too low, so the real gap may be much wider than r²SCAN's, as it was by 1.5 to 2 eV in our tests of three dioxides.", "With spin–orbit coupling a gap in r²SCAN is usually too narrow, so it needn't be nearer the real one than the gap without.", "r²SCAN can choose the wrong magnetic order, or give one to a crystal that really has none."], "caution": "Some of these results are doubtful; see the notes after them.", "structure": {"cell": {"a": 6.861, "c": 16.786}, "sites": [["Cs", "6c", 0, 0, 0.2385], ["K", "3a", 0, 0, 0], ["Np", "3b", 0, 0, 0.5], ["F", "18h", 0.1641, 0.8359, 0.5728]], "relaxed_in": "r²SCAN", "starting_structure": "a calculated one from the Alexandria database"}, "values": {"electron_mass_mₑ": 0.51, "electron_masses_by_direction_mₑ": {"in the ab plane": 0.53, "along c": 0.49}, "electron_density_of_states_mass_mₑ": 0.32, "effective_density_of_conduction_states_at_300_K_per_cm3": 4.6e+18, "conduction_bottom_at": "Γ", "distance_to_the_next_conduction_band_of_its_spin_eV": 0.57, "distance_to_the_conduction_bottom_of_the_other_spin_eV": 0.12, "hole_mass_mₑ": "over 50", "hole_masses_by_direction_mₑ": {"in the ab plane": "over 50", "along c": "over 50"}, "hole_density_of_states_mass_mₑ": 34, "effective_density_of_valence_states_at_300_K_per_cm3": 5.1e+21, "valence_top_at": "Γ", "distance_to_the_next_valence_band_of_its_spin_eV": 0.0, "distance_to_the_valence_top_of_the_other_spin_eV": "over 3"}, "ground_state": {"method": "r²SCAN", "program": "dft", "energy_above_hull_meV_per_atom": 24, "magnetic_order": "ferromagnetic", "kind_of_order_is_decided_in_this_method": false}, "notes_on_the_results": {"notes": ["Holes, whose edge lies at Γ: 140 mₑ in the ab plane and 480 along c, with a harmonic mean of 180. Their density-of-states mass, that of one band with both spins which would hold as many carriers as all their valleys do, is 34.5 mₑ. Two bands of one spin meet at the edge, to within 5 meV. The other spin's edge lies about 5.48 eV lower.", "The gap of these bands, 1.27 eV, is well under HSE06's, 2.52, so their edges may be other states than the real ones, or have other shapes.", "A check of the slopes at some points suggests that the interpolation makes the holes about 10% too heavy.", "The remaining notes are on the crystal's structure and ground state.", "The crystal's relaxation began in space group Fm-3m with 10 atoms in the primitive cell, and didn't keep that symmetry.", "The magnetic order is undecided, since the lowest states are too close to rank with confidence.", "The gap depends on the order: in r²SCAN and on the same k-points, another state, with opposed spins and no net moment, has a gap that is 0.06 eV wider."], "on_the_method": {"known_error": "We have no test on magnets or on bands as narrow as its holes', whose masses depend strongly on the functional, and whose real carriers often hop as small polarons."}}, "run_times": {"this_property": ["r²SCAN single point with band energies, 5 runs (10 atoms, 6×6×6 k-mesh, spin-polarised): from 19 s (bands at 54 k-points) to 52 s (bands at 320 k-points) on 16 vCPUs, summing to 2.8 min.", "r²SCAN single point with band energies, 2 runs (10 atoms, 6×6×6 k-mesh, spin-polarised): 32 s (bands at 1 k-point) and 80 s (bands at 3 k-points) on 4 vCPUs.", "BoltzTraP2, band interpolation and Boltzmann transport (10 atoms, 6 bands, 121 irreducible k-points): 10 s on 4 vCPUs (AMD EPYC).", "Together these used 53 vCPU-minutes."]}}